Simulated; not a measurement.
{"formula": "Cs3RuCl6", "space_group": "C2/m", "property": "Mössbauer parameters", "of": {"nucleus": "99Ru"}, "method": {"name": "r²SCAN+rVV10", "program": "dft", "known_error": "In our tests its isomer shifts missed 11 measured ones by 0.06 mm/s on average, of a range of 1.9."}, "notes": ["The parameters are for atoms at rest. Velocities are for the γ ray of 89.4 keV. The coupling is eQVzz, for the excited level's tabulated quadrupole moment Q of +231 mb (Stone, IAEA, INDC(NDS)-0833, 2021).", "The hyperfine field rests on the calculated magnetic order, leaves out its orbital and dipolar parts, which can be as large, and isn't given as a value. In our tests on two oxides, with parallel spins, it was 0.9 and 2.9 times the measured one.", "The isomer shift is against Ru metal, from the density at the nucleus by a straight line that is fitted to the measured shifts of 11 sites. Four of those are complex ions, which we calculated in salts of our own choice. We haven't compared this nucleus's calculated couplings with measured ones.", "The gradients are those of the magnetic state, whose order, uneven filling of the orbitals or slight distortion can give a site a gradient or an asymmetry that the structure's symmetry forbids.", "The gradient at Ru depends on how its open d shell is filled, which spin–orbit coupling, left out here, can change. In our tests on four salts of Fe with nearly degenerate d orbitals, the splittings were mostly 1.6 to 3 times too large.", "The remaining notes are on the crystal's structure and ground state.", "Without a U, the gap in r²SCAN+rVV10 of a compound with moments on an open d shell can be several times too narrow.", "r²SCAN+rVV10 can choose the wrong magnetic order, or give one to a crystal that really has none."], "caution": "The crystal's structure or ground state is in some doubt; see the notes after the results.", "structure": {"cell": {"a": 12.928, "b": 7.441, "c": 8.098, "beta": 121.69}, "sites": [["Cs", "2a", 0, 0, 0], ["Cs", "4i", 0.2332, 0, 0.7361], ["Ru", "2d", 0, 0.5, 0.5], ["Cl", "4i", 0.2964, 0, 0.2308], ["Cl", "8j", 0.0496, 0.2746, 0.346]], "relaxed_in": "r²SCAN+rVV10", "starting_structure": "a calculated one from the Alexandria database"}, "values": {"sites": {"Ru": {"isomer_shift_mm_per_s": -0.65, "quadrupole_coupling_mm_per_s": 1.43, "Vzz_1e21_V_per_m2": 18.4, "asymmetry": 0.02, "Vzz_axis": "along a", "contact_hyperfine_field_T": null}}}, "ground_state": {"method": "r²SCAN+rVV10", "program": "dft", "energy_above_hull_meV_per_atom": 52, "magnetic_order": "ferromagnetic", "kind_of_order_is_decided_in_this_method": false}, "notes_on_the_results": {"notes": ["At Ru the calculation gives a contact hyperfine field of −20.0 T, counted as positive along the crystal's net spin moment.", "By Löwdin's projections, Ru's d orbitals hold 6.76 electrons, and dxy + dx²−y² − (dxz + dyz)/2 − dz² is +0.57, with z along the axis of Vzz. These counts move charge from anions to cations, so they compare only between sites with like neighbours, and to about 0.03 electron. A positive imbalance makes Vzz more positive, but uneven p orbitals, which aren't counted, often outweigh it.", "The remaining notes are on the crystal's structure and ground state.", "The magnetic order is undecided, since the lowest states are too close to rank with confidence. The spins lie 7.4 Å or more apart and hardly couple, so they would be paramagnetic at all but the lowest temperatures.", "The ground state leaves out spin–orbit coupling, which is strong on Ru, and can change or remove the moments, and with them the order and any gap."]}, "run_times": {"this_property": ["r²SCAN+rVV10 single point with electric field gradients (10 atoms, 120 k-points, spin-polarised): 42 s on 16 vCPUs (Intel Xeon).", "r²SCAN+rVV10 single point (10 atoms, 120 k-points, spin-polarised): 39 s on 16 vCPUs (Intel Xeon).", "Together these used 22 vCPU-minutes."]}}